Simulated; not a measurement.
{"fragment": "SiCl2", "formula": "SiCl2", "face": "tetragonal MoSi₂(112)", "about": "Part of a network of reactions for the thermal atomic layer deposition of MoSi2 on itself. The slab was cut from the crystal at rev-vdW-DF2's lattice (a = 3.215, c = 7.867 Å), and is 8.3 Å thick, with its lowest 57% of atoms held and Si outermost. In rev-vdW-DF2 it had the lowest surface energy of 19 endings of 9 low-index faces that aren't polar, each in its smallest cell, at chemical potentials midway between those of the film's equilibria with its two neighbouring solids. In rev-vdW-DF2's tests of this slab with Cl, CO and an adatom, a finer k-mesh than the energies' moved an energy of adsorption by up to 0.02 eV (1.8%), a wider cell (where the site was the same) by 0.03 eV (2.3%), and more held layers by 0.09 eV (7.4%), where the percentages are of those energies' mean size. Its outer atoms shift off their symmetric places, in patterns that lie within 0.02 eV a cell of one another. The film is taken to be this form of the crystal, though it may grow in another, or be amorphous.", "method": "Plane-wave PAW DFT. rev-vdW-DF2 made the structures and vibrations, from starts that learned potentials proposed, and r²SCAN+rVV10, optB88-vdW and RPBE are single points on those structures. optB88-vdW is close kin to rev-vdW-DF2, so their agreement shows little, and RPBE has no dispersion, so it binds large fragments too weakly. A star marks what is adsorbed. Each fragment is alone in its cell on a clean face, where a film that grows is crowded and rough. Energies are electronic, with no zero-point energy unless they say so. The slab is Mo24Si60, with its lowest 48 atoms held, in a cell of 1.24 nm² by 25 Å, with a dipole correction. Its k-mesh is 2×2 shifted for structures and 3×3 for energies, which are extrapolated from a Gaussian smearing of 0.2 eV. Each energy had a search for lower electronic states. rev-vdW-DF2's also tested for a magnet, and the other methods have spin only where it found one. Free molecules and solids were relaxed in rev-vdW-DF2 too, in cells and meshes of their own, and each method has one cutoff for them and the slab. Atoms count as bonded within 1.22 times the sum of their covalent radii plus 0.1 Å, and hollows of different stacking aren't told apart. Wavenumbers are with the slab held still, so by the reduced mass the stretch of a bond to one of its atoms is too low, by up to about half where that atom is much the lighter.", "search": "The learned potential PET-MAD relaxed 112 starts, which were made by docking it at random sites. It then tried 64 changes to the lowest. Another learned potential relaxed 144 more starts. DFT relaxed 5 of the proposed structures.", "known_errors": ["Against 9 binding energies of H, O and small molecules on Ru, Rh and Ir, derived from measurements, the mean absolute error was 0.33 eV (29% of the mean size) in rev-vdW-DF2, 0.49 (43%) in r²SCAN+rVV10, 0.33 (29%) in optB88-vdW and 0.29 (25%) in RPBE. In rev-vdW-DF2, all of them were too strong. RPBE's error is mostly that of NH₃ and two alkanes, which it binds too weakly or not at all. In rev-vdW-DF2, 7 differences between them of over 0.2 eV (0.61 on average) were 25% off, and 100% had the right sign. So rev-vdW-DF2 missed our pass mark (0.2 eV and 25%, with differences under 50% off and 85% right in sign). Trends between faces are barely tested. No measured case had a halogen, a precursor or a large ligand, or was on Mo or a compound.", "A random 75 early fragments were searched again, about three times as hard and from another seed. In rev-vdW-DF2 that found a state over 0.1 eV lower (3% of a mean formation energy) in 6 of them, by at most 0.8 eV. The larger ones among them had had about 50 to 65 starts on PET-MAD, where later ones have 112."], "first_starts_that_became_something_else_on_PET-MAD": {"SiCl* + Cl*": 20, "2 Cl* + Si*": 1}, "adsorption_energy_eV": {"reaction": "SiCl2(g) → SiCl2*", "rev-vdW-DF2": -2.14, "r²SCAN+rVV10": -2.51, "optB88-vdW": -2.11, "RPBE": -1.42, "range": "1.09 eV, 53% of their mean size (0.40 eV without RPBE)", "signs": "agree"}, "formation_energy_eV": {"reaction": "2 HCl(g) + SiH4(g) → SiCl2* + 3 H2(g)", "rev-vdW-DF2": -2.34, "r²SCAN+rVV10": -2.42, "optB88-vdW": -2.36, "RPBE": -1.5, "range": "0.92 eV, 43% of their mean size (0.08 eV without RPBE)", "signs": "agree"}, "desorption": {"about": "Whole, by detailed balance with an ideal gas, assuming that every collision sticks with no barrier, on 15 sites a nm². It may react sooner. The adsorbate's atoms vibrate harmonically on a rigid slab, with imaginary modes and those under 50 cm⁻¹ raised to that, which understates the entropy of what is loosely bound.", "°C": [200, 300, 400], "rev-vdW-DF2_zero_point_change_on_adsorbing_eV": 0.05, "free_energy_of_adsorption_at_10_Pa_eV": {"rev-vdW-DF2": [-0.81, -0.55, -0.29], "r²SCAN+rVV10": [-1.18, -0.92, -0.66], "optB88-vdW": [-0.78, -0.52, -0.26], "RPBE": [-0.09, 0.17, 0.43]}, "log10_rate_constant_per_s": {"rev-vdW-DF2": [-4.7, -1.0, 1.7], "r²SCAN+rVV10": [-8.7, -4.2, -1.1], "optB88-vdW": [-4.4, -0.7, 1.9], "RPBE": [3.0, 5.4, 7.1], "range": [11.7, 9.6, 8.2], "range_without_RPBE": [4.3, 3.5, 3.0]}}, "in_rev-vdW-DF2": {"bonded": "Si to 1 Mo and 1 Si", "bonds_to_the_slab_Å": {"Si2–Si(s)": [2.28], "Si2–Mo(s)": [2.53]}, "own_bonds_Å": {"Cl1–Si2": 2.09, "Si2–Cl3": 2.1}, "bader_charge_e": -0.12, "bader_charges_e": {"Cl1": -0.74, "Si2": 1.35, "Cl3": -0.74}, "work_function_eV": {"clean": 4.58, "with_it": 4.93}, "d_band_centre_of_the_bonded_atoms_when_clean_eV": -0.28, "largest_move_of_a_slab_atom_Å": 0.27, "wavenumbers_cm-1": "34 70 73 124 128 224 283 494 506", "poses_and_their_eV_above_it_on_the_structures_mesh": [["Si to 1 Mo and 1 Si", 0.0], ["Si to 1 Mo and 1 Si", 0.03], ["Si to 2 Si", 0.09], ["Si to 3 Si", 0.3], ["Si to 1 Mo and 2 Si", 0.45]], "structure_Å": "Cl1 0.00 0.00 2.56; Si2 1.17 -1.25 1.37; Cl3 2.62 -2.00 2.68; Mo(s) 1.59 -0.89 -1.10; Si(s) 0.04 -2.82 0.16"}, "run_times": ["a search for a fragment's poses with the learned potential PET-MAD (87 atoms): 510 s on 16 vCPUs (AMD EPYC).", "relaxations with a learned potential, and not DFT (87 atoms): 11 s on one shared H100.", "rev-vdW-DF2 relaxation of a slab, 6 runs (84 to 87 atoms): 23 to 103 s each on 16 vCPUs (AMD EPYC).", "rev-vdW-DF2 single point on a slab, with a search for lower electronic states, 3 runs (84 to 87 atoms): 16 to 186 s each on 16 vCPUs (AMD EPYC).", "r²SCAN+rVV10 single point on a slab, with a search for lower electronic states, 2 runs (84 to 87 atoms): 92 to 106 s each on 16 vCPUs (AMD EPYC).", "optB88-vdW single point on a slab, with a search for lower electronic states, 2 runs (84 to 87 atoms): 29 to 45 s each on 16 vCPUs (AMD EPYC).", "RPBE single point on a slab, with a search for lower electronic states, 2 runs (84 to 87 atoms): 25 to 41 s each on 16 vCPUs (AMD EPYC).", "rev-vdW-DF2 force constants of an adsorbate by finite differences in the DFT code (87 atoms): 227 s on 16 vCPUs (AMD EPYC)."]}